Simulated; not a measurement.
{"formula": "BaNiN3", "space_group": "C2/m", "property": "Seebeck coefficient against doping and temperature", "of": {"carriers": "holes"}, "method": {"name": "Boltzmann equation at a constant relaxation time, on HSE06's bands with spin–orbit coupling", "program": "The DFT code and BoltzTraP2 26.3.1", "known_error": "In our tests on 16 doped crystals with gaps under 1 eV in r²SCAN, it missed 66 measured coefficients by 20 μV/K in the median, and nine in ten by under 70. Our tests had bands that were fitted to HSE06's levels at fewer k-points."}, "notes": ["Each mass is that of one parabolic band with as many holes and the same conductivity or Seebeck coefficient.", "The values without an axis are for grains of all orientations side by side. In so low a symmetry the axes are the conductivity's principal ones, which are found anew at each doping and temperature.", "While one sign of carrier conducts, the coefficient depends on how the relaxation time changes with energy, and not on its length. The second set of values has scattering in proportion to the density of states, which in doped crystals missed measurements by more, nearly always falling short, and sometimes had the wrong sign.", "Doping only moves the Fermi level in the static crystal's bands, which is crude at 10²¹ per cm³. Phonon drag and polarons are left out, and whether the crystal can be so doped or so heated isn't calculated."], "caution": "Some of these results are doubtful; see the notes after them.", "structure": {"cell": {"a": 11.519, "b": 4.411, "c": 7.71, "beta": 101.69}, "sites": [["Ba", "4i", 0.1726, 0, 0.2976], ["Ni", "4i", 0.4647, 0, 0.3572], ["N", "4i", 0.3549, 0, 0.9935], ["N", "4i", 0.3755, 0, 0.5303], ["N", "4i", 0.4014, 0, 0.1404]], "relaxed_in": "r²SCAN", "starting_structure": "a calculated one from the Alexandria database"}, "values": {"net_doping_per_cm3": [1e+18, 1e+19, 1e+20, 1e+21], "seebeck_coefficient_microvolt_per_K": {"300 K": [670, 472, 279, 111], "600 K": [753, 555, 357, 165], "900 K": [792, 595, 397, 201]}, "seebeck_coefficient_with_scattering_by_density_of_states_microvolt_per_K": {"300 K": [596, 398, 207, 56], "600 K": [694, 496, 300, 116], "900 K": [751, 554, 356, 167]}, "seebeck_coefficient_by_axis_microvolt_per_K": {"best conducting": {"300 K": [668, 470, 277, 105], "600 K": [746, 548, 350, 157], "900 K": [789, 591, 393, 198]}, "second": {"300 K": [686, 488, 294, 127], "600 K": [772, 574, 376, 184], "900 K": [803, 606, 408, 210]}, "third": {"300 K": [642, 444, 251, 98], "600 K": [742, 543, 346, 162], "900 K": [775, 589, 391, 197]}}, "conductivity_over_relaxation_time_1e18_per_ohm_m_s": {"300 K": [0.015, 0.15, 1.4, 12], "600 K": [0.01, 0.1, 0.99, 8.6], "900 K": [0.0074, 0.074, 0.73, 6.6]}, "conductivity_over_relaxation_time_by_axis_1e18_per_ohm_m_s": {"best conducting": {"300 K": [0.03, 0.3, 2.9, 24], "600 K": [0.02, 0.2, 2.0, 17], "900 K": [0.014, 0.14, 1.4, 12]}, "second": {"300 K": [0.01, 0.1, 1.0, 9.3], "600 K": [0.0083, 0.083, 0.82, 7.5], "900 K": [0.0065, 0.065, 0.65, 6.0]}, "third": {"300 K": [0.0034, 0.034, 0.32, 2.1], "600 K": [0.002, 0.02, 0.19, 1.6], "900 K": [0.0014, 0.014, 0.14, 1.2]}}, "undoped_seebeck_coefficient_microvolt_per_K": {"900 K": 239}, "undoped_seebeck_coefficient_with_scattering_by_density_of_states_microvolt_per_K": {"900 K": 222}, "undoped_seebeck_coefficient_by_axis_microvolt_per_K": {"best conducting": {"900 K": 707}, "second": {"900 K": 260}, "third": {"900 K": -726}}, "undoped_conductivity_over_relaxation_time_1e18_per_ohm_m_s": {"900 K": 0.0004}, "undoped_conductivity_over_relaxation_time_by_axis_1e18_per_ohm_m_s": {"best conducting": {"900 K": 0.00056}, "second": {"900 K": 0.00037}, "third": {"900 K": 0.00028}}, "undoped_carriers_of_each_sign_per_cm3": {"900 K": 3.3e+16}, "fermi_level_below_the_valence_band_top_eV": {"300 K": [-0.14, -0.08, -0.01, 0.07], "600 K": [-0.34, -0.22, -0.1, 0.03], "900 K": [-0.57, -0.39, -0.21, -0.02]}, "conductivity_mass_in_electron_masses": {"300 K": [1.9, 1.9, 2.0, 2.4], "600 K": [2.8, 2.8, 2.8, 3.3], "900 K": [3.8, 3.8, 3.9, 4.3]}, "seebeck_mass_in_electron_masses": {"300 K": [3.9, 3.9, 4.0, 4.1], "600 K": [3.7, 3.7, 3.7, 3.5], "900 K": [3.4, 3.4, 3.4, 3.2]}, "highest_power_factor_over_relaxation_time_1e10_W_per_m_K2_s": {"300 K": 16, "600 K": 24, "900 K": 27}, "doping_at_that_power_factor_per_cm3": {"300 K": 5e+20, "600 K": 8e+20, "900 K": 1e+21}, "seebeck_coefficient_at_that_power_factor_microvolt_per_K": {"300 K": 154, "600 K": 184, "900 K": 201}, "gap_of_these_bands_eV": 1.66}, "ground_state": {"method": "r²SCAN", "program": "dft", "energy_above_hull_meV_per_atom": 55, "magnetic_order": "none"}, "notes_on_the_results": {"notes": ["HSE06's levels were calculated at every k-point. A rough fit to them, from r²SCAN's bands, served only to choose the first of those k-points.", "The bands have a gap of 1.66 eV, against a gap of 0.61 eV in r²SCAN with spin–orbit coupling.", "Within 0.3 eV of their top, the valence bands have maxima at a point near k = (0, 0.46, 0.5) (2 valleys), at the zone-boundary point k = (0.5, 0.5, −0.5) (2 valleys, 0.25 eV lower) and at a point near k = (0.69, 0, 0.4) (2 valleys, 0.26 eV lower). Here k is in the reciprocal axes of the conventional cell. Valleys with a barrier of under 15 meV between them count as one. Where two bands cross, the interpolation can make the crossing look like a valley.", "The sums count the calculated bands' states within 1.2 eV of the band edges, with BoltzTraP2's limit on the Fermi function's argument (fd._FD_XMAX) set to 60. For the second set, our script finds the mean squared velocity at each energy in bins of 0.005 meV, on up to eight randomly shifted k-meshes.", "BoltzTraP2 interpolated the bands from 240 k-points that symmetry leaves distinct, and misses further points near the edges by about 1 meV. As a check, the sums were repeated with those further points in the interpolation, with other random shifts. That changes the given tables of Seebeck coefficients and conductivities by 1% or less, with a coefficient's size taken as at least 86 μV/K and at most 500.", "The undoped values hang on the gap, and the coefficient above all on the assumption that electrons and holes have the same relaxation time. At 900 K they hold only for a perfect crystal, since a real one's defects can outnumber so few carriers. At 300 and 600 K so few carriers cross the gap that they aren't given.", "The highest power factor is sought among the dopings of 10¹⁷ to 10²¹ per cm³ that give the coefficient the carriers' own sign, and leave the Fermi level within 0.5 eV of the gap. At 900 K it is still rising at one of those limits.", "The remaining notes are on the crystal's structure and ground state.", "At its size, the gap in r²SCAN is typically 20 to 40% too narrow, by our tests, and can be under half the real one."]}, "run_times": {"this_property": ["r²SCAN+SOC single point with band energies, 4 runs (10 atoms, 108 k-points): from 12 s (bands at 58 k-points) to 23 s (bands at 85 k-points) on 16 vCPUs, summing to 70 s.", "Gaussian-process model of a hybrid's correction to the bands, 4 runs: 2 s each on 4 vCPUs (AMD EPYC), summing to 8 s.", "HSE06+SOC single point with band energies, 3 runs (10 atoms, 30 k-points, light settings): from 44 s to 67 s (both of those: bands at 14 k-points) on 16 vCPUs (AMD EPYC), summing to 3.0 min.", "HSE06+SOC single point with band energies, 3 runs (10 atoms, 30 k-points, light settings): from 8.3 min (bands at 28 k-points) to 19 min (bands at 137 k-points) on 16 vCPUs (Intel Xeon), summing to 45 min.", "BoltzTraP2, band interpolation and Boltzmann transport, 2 runs (10 atoms, 7 bands): 16 s (240 irreducible k-points) and 17 s (280 irreducible k-points) on 4 vCPUs (AMD EPYC).", "BoltzTraP2, band interpolation and search for valleys (10 atoms, 7 bands, 240 irreducible k-points): 4 s on 4 vCPUs (AMD EPYC).", "Together these used 13 vCPU-hours."]}}